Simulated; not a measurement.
{"film": "amorphous In–Zn oxide (In:Zn = 1:1)", "defect": "two H in an oxygen vacancy", "method": "Plane-wave PAW DFT in VASP 6.6.1, with the potentials In_d, Ga_d_GW, Zn, O and H, at 450 eV, in a periodic amorphous cell of about 72 metal atoms, made self-consistent at the one k-point (¼, ¼, ¼). Each run begins with a rough one in PBEsol, which in a charged cell gives a BRMIX warning, as it starts from neutral atoms. Every run is a single point at a structure that r²SCAN relaxed in our DFT code, in a cell that a learned potential had quenched. A defect's structure is a minimum from a search about one site. It needn't be the lowest there, nor its charge the stable one. The cell has one defect for about 100 O, and a uniform background cancels any charge. Its O are matched to the perfect film's by the least movement, which also names any vacant site, and a distance from the defect is from the nearest of that site and its H. r²SCAN and LAK are meta-GGAs, and HSE06 is a screened hybrid. A shift is a core electron's binding energy, as XPS sees it, less its element's mean in the perfect cell. An initial-state shift has no hole, and is that of the depth of r²SCAN's 1s level, for the metals too. A shift with the hole comes from the cost in total energy of taking an electron from one atom's O 1s, In 3d, Ga 2p or Zn 2p shell and out of the cell, while the valence electrons relax, without spin, and the atoms and the other core electrons are held. That cost less the 1s level's depth is set against its mean over eight O, or two atoms of that metal, drawn at random from the perfect cell, and the difference is added to the initial-state shift. A defect's cell is aligned with the perfect one on the levels of the half of the atoms that lie furthest from the defect. The atoms described are any hydroxyl's O, the nearest metal to any H on metal and, where electrons are trapped, the nearby metal or pair of metals whose spheres gain most s electrons in r²SCAN. Beside an H, those must also match the metals that hold the electrons in our DFT code. If that leaves no O or no metal, the most changed one is added, which is that within 4 Å whose 1s level the defect moves most, up or down. In, Ga and Zn count as bonded to O within 2.65, 2.35 and 2.5 Å, and to H within 2.45, 2.2 and 2.25, and H to O within 1.3.", "film's_making": "The film is modelled by 7 cubic, periodic and stoichiometric cells of 162 atoms, with no surface and no hydrogen of their own. A learned potential cooled each from a melt, at 10 K/ps from 1,900 to 700 K, at no pressure. 5 more of this film's cells were dropped for beginning to crystallise. r²SCAN relaxed the cells to zero pressure, though a cube keeps a shear stress of about 1 GPa, and aged them: it put a vacancy (neutral, and +2) or a proton at each O, or a hydride beside each metal atom, relaxed, undid that and relaxed again, and kept any form that was over 0.04 eV lower with no O–O or metal–metal bond. A wider search can still find lower ones. A sputtered or ALD film isn't made so, and its structure may differ.", "known_errors": "An initial-state shift can have the wrong sign beside a defect: in our first 450 or so defects, r²SCAN's hole added 0.4 to 1.0 eV at a hydroxyl, and took 0.3 to 1.0 eV from a metal with trapped electrons, 0.2 ± 0.1 from a hydride's metal and 0.1 ± 0.2 from an O beside a vacancy. Beside a charged defect that was alone, with no free carriers, the shifts would be roughly 0.2 eV higher for each positive charge and lower for each negative one, which can be 100% of them, and that isn't added. The few drawn atoms leave the zero of the shifts with a hole unsure by about 0.04 eV, or 8% of a shift of 0.5 eV. In five defects' cells, a cutoff of 600 eV or four k-points moved r²SCAN's shifts by at most 0.01 eV, or 2% of their mean size. Between gases, such shifts were within about 5% of those of PySCF with all electrons, though each metal had only two or three gases. No larger cell was tried, and no second code has repeated a film.", "lab_check": "Against hydroxyls' measured O 1s shifts in eight crystalline hydroxides and oxyhydroxides, r²SCAN's were 14% (0.16 eV) off on average, mostly too small, which passes our bar of 25%. LAK's and HSE06's were 12% off. In amorphous InGaZnO₄, ZnGa₂O₄ and ZnAl₂O₄, seven separations of O 1s from a metal's line, less the same in that metal's own oxide, were 92% (0.23 eV) off in r²SCAN, which misses that bar, though the sources themselves scatter by 0.1 to 0.3 eV. The shifts of metal–metal bonds in GaSe and InSe had the right sign and were 33% too small, but are too few for a test. No shift at a vacancy or a hydride was checked.", "series": "XPS shifts: pairs of H in oxygen vacancies in amorphous In–Zn oxide (In:Zn = 1:1)", "cell": {"name": "cell 1, site 97", "atoms_with_no_defect": "In36 Zn36 O90", "side_Å": 12.82, "film's_density_g/cm³": 6.32}, "charge": "+2", "hydrogen_is": "one H on metal and a hydroxyl", "metals_about_the_vacant_site_in_the_perfect_film": "In2Zn", "atoms_within_4_Å_of_the_defect_or_described_below,_by_their_numbers_in_this_cell,_xyz_in_Å": "the vacant site: 0.00 0.04 -0.59; H 161: 0.00 0.00 0.00; H 162: 2.22 -2.34 1.50; O 72: 2.05 -2.55 0.53; O 120: 2.77 -2.36 3.00; In 21: 0.02 -1.85 0.08; Zn 57: -1.51 1.08 -0.09; In 34: 1.41 1.83 -0.82; O 158: -1.45 0.86 -2.23; Zn 38: 3.41 -1.51 -0.49; In 7: 4.26 -3.68 1.90; In 12: 1.08 -3.69 3.39; O 90: -0.31 -2.47 2.03; O 151: 1.58 1.76 1.34; O 76: 2.65 -4.95 2.40; O 109: 4.93 -2.03 0.75; O 102: -0.58 2.82 -0.50; O 140: -1.99 -2.04 -0.66; O 78: 1.14 1.77 -2.85; O 117: 3.06 0.36 -0.51; Zn 37: 0.01 1.54 2.67; O 79: -1.76 1.96 1.78; In 16: -0.13 0.29 -3.75; In 0: 2.26 -4.35 -0.96; In 17: 2.99 -0.68 4.17; In 28: -2.90 -0.69 -2.11; O 160: -3.35 0.37 -0.17; O 81: 0.41 -3.20 -1.54; Zn 51: -1.24 2.87 -2.28; O 111: 3.22 -2.75 -1.96; O 83: 4.34 0.35 2.79; O 150: 4.16 -5.06 0.01; Zn 43: -3.28 -1.52 0.77; O 145: 1.46 -0.94 -3.94; O 82: 0.02 0.08 3.83; Zn 42: 3.50 1.28 1.33; O 92: -2.97 -0.57 2.43; O 96: -0.21 -5.23 2.64", "atoms": [{"line": "O 1s of atom 72", "is": "a hydroxyl's O", "neighbours_(and_how_many_O_each_metal_has)": "Zn at 1.99 Å (4 O), In at 2.19 Å (4 O), In at 2.35 Å (6 O); H at 1.010 Å", "from_the_defect_Å": 1.01, "in_the_perfect_film": "Zn at 1.96 Å (4 O), In at 2.13 Å (6 O), In at 2.19 Å (5 O), In at 2.54 Å (6 O)", "moved_from_there_Å": 0.28, "initial-state_shift_in_r²SCAN_eV": 0.83, "of_which_the_change_from_the_perfect_film_eV": 1.19, "shift_with_the_hole_eV": {"r²SCAN": 1.42, "LAK": 1.55, "HSE06": 1.45}}, {"line": "In 3d of atom 21", "is": "the nearest metal to an H on metal", "neighbours": "O at 2.08, 2.15, 2.16 and 2.19 Å; H at 1.85 Å; nearest metal Zn at 2.97 Å", "from_the_defect_Å": 1.85, "in_the_perfect_film": "O at 2.05, 2.09, 2.15, 2.19 and 2.28 Å; nearest metal Zn at 2.96 Å", "moved_from_there_Å": 0.16, "initial-state_shift_in_r²SCAN_eV": 0.57, "of_which_the_change_from_the_perfect_film_eV": 0.55, "shift_with_the_hole_eV": {"r²SCAN": 0.48, "LAK": 0.47, "HSE06": 0.52}}], "other_atoms_within_4_Å": {"columns": "the atom (and its neighbours), its distance from the defect in Å, its initial-state shift in r²SCAN, and the change in that from the perfect film, in eV", "rows": ["O 120 (In3) 1.60 0.14 0.48", "Zn 57 (4 O and 1 H, was 4 O) 1.86 0.69 0.60", "In 34 (5 O, was 6 O) 2.29 0.48 0.46", "O 158 (In2Zn2, was In3Zn) 2.35 0.06 0.09", "Zn 38 (4 O) 2.46 0.21 0.25", "In 7 (5 O, was 6 O) 2.48 0.55 0.34", "In 12 (6 O) 2.58 0.12 -0.01", "O 90 (In3Zn) 2.59 -0.04 -0.04", "O 151 (In2Zn2) 2.72 0.36 0.19", "O 76 (In2Zn2) 2.79 0.04 0.14", "O 109 (In2Zn2) 2.83 0.56 0.21", "O 102 (In2Zn2) 2.84 0.10 0.25", "O 140 (In2Zn2) 2.88 0.12 0.19", "O 78 (In3, was In3Zn) 3.07 -0.10 -0.22", "O 117 (In2Zn2) 3.08 0.38 0.14", "Zn 37 (4 O) 3.08 -0.06 0.09", "O 79 (In2Zn2) 3.18 0.24 0.10", "In 16 (5 O) 3.18 0.21 -0.08", "In 0 (6 O) 3.18 0.22 0.43", "In 17 (5 O) 3.23 0.32 0.20", "In 28 (6 O) 3.36 -0.06 -0.19", "O 160 (In2Zn3) 3.37 0.01 -0.03", "O 81 (In3Zn) 3.40 0.23 0.27", "Zn 51 (4 O) 3.53 0.10 -0.07", "O 111 (In3Zn) 3.63 0.20 0.28", "O 83 (InZn3) 3.65 0.43 0.05", "O 150 (In3Zn) 3.66 0.42 0.21", "Zn 43 (4 O) 3.70 -0.09 0.01", "O 145 (In3) 3.79 -0.15 0.04", "O 82 (InZn2) 3.83 -0.33 0.03", "Zn 42 (4 O) 3.84 0.35 0.13", "O 92 (In2Zn2) 3.87 -0.53 -0.07", "O 96 (In2Zn2) 3.95 -0.18 0.05"]}, "initial-state_shifts_in_r²SCAN_of_the_cell's_88_O_other_than_a_hydroxyl's": {"mean_change_from_the_perfect_film_of_the_20_within_4_Å_eV": 0.12, "greatest_eV": {"here": 0.58, "at_the_same_sites_in_the_perfect_film": 0.59}, "number_over_+0.8_eV": {"here": 0, "at_the_same_sites_in_the_perfect_film": 0}}, "rough_addition_to_the_shifts_beside_the_defect_if_it_were_alone,_with_no_background_or_free_carriers,_as_a_point_charge_in_the_film's_calculated_static_permittivity_eV": 0.36, "mean_seconds_for_one_hole_on_16_vCPUs,_with_the_last_two_starting_from_r²SCAN's_orbitals": {"the start in PBEsol": 172, "r²SCAN": 372, "LAK": 402, "HSE06": 1838}, "run_times": ["r²SCAN ground state, with core levels and field gradients, in VASP, 2 runs (162 to 163 atoms): 388 to 546 s each on 16 vCPUs (AMD EPYC, Intel Xeon).", "single points with a core hole in r²SCAN, then LAK, then HSE06, in VASP, 2 runs (163 atoms): 2,031 to 3,541 s each on 16 vCPUs (AMD EPYC).", "LAK ground state, with core levels and field gradients, in VASP (163 atoms): 659 s on 16 vCPUs (Intel Xeon).", "HSE06 ground state, with core levels and field gradients, in VASP (163 atoms): 1,831 s on 16 vCPUs (Intel Xeon)."]}